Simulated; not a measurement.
{"formula": "K2TiSi3O9·H2O", "space_group": "P2_12_12_1", "property": "elastic stiffness", "method": {"name": "r²SCAN, from the stresses under strains of about 1% with the atoms relaxed, at 0 K", "program": "dft", "known_error": "In our tests of r²SCAN on semiconductors and insulators without moments, the bulk modulus was typically 6% from the measured one (167 crystals), and the shear modulus 4%, mostly too high (57)."}, "notes": ["The constants are the independent ones, in Voigt's notation, with x along a and y in the plane of a and b.", "The first three moduli are a polycrystal's, as Hill's means of Reuss's and Voigt's bounds, and they give the sound speeds and the Debye temperature. The hydrostatic bulk modulus is a single crystal's, in the limit of zero pressure. The minimum conductivity is Cahill's estimate of what vibrations alone would carry in the same solid fully disordered, at high temperature, and isn't the crystal's.", "An elastically stable crystal can still have unstable vibrations.", "The remaining notes are on the crystal's structure and ground state.", "In a wide-gap oxide of Ti, V, Nb, Ta, Mo or W, the gap in r²SCAN is typically 0 to 15% below the measured edge of absorption, by our tests."], "values": {"bulk_modulus_GPa": 57.2, "shear_modulus_GPa": 41.9, "young_modulus_GPa": 101, "poisson_ratio": 0.21, "elastically_stable": true, "elastic_constants_GPa": {"C11": 118, "C12": 20.3, "C13": 30.1, "C22": 102, "C23": 24.7, "C33": 154, "C44": 37.7, "C55": 34.2, "C66": 41.2}, "density_g_per_cm3": 2.7, "hydrostatic_bulk_modulus_GPa": 56.2, "bulk_modulus_bounds_GPa": [56.2, 58.3], "shear_modulus_bounds_GPa": [41.2, 42.6], "universal_anisotropy_index": 0.2, "bulk_over_shear_modulus": 1.37, "young_moduli_along_x_y_z_GPa": [110, 95.8, 143], "linear_compressibilities_along_x_y_z_per_TPa": [6.12, 7.61, 4.08], "longitudinal_sound_speed_km_per_s": 6.47, "transverse_sound_speed_km_per_s": 3.94, "mean_sound_speed_km_per_s": 4.35, "debye_temperature_K": 555, "minimum_lattice_thermal_conductivity_W_per_m_K": 1.5}, "measured": ["Measured: density 2.701 g/cm³ (powder, calculated from X-ray cell, X-ray diffraction)."], "structure": {"cell": {"a": 7.14, "b": 9.902, "c": 12.958}, "sites": [["K", "4a", 0.1397, 0.2103, 0.3669], ["K", "4a", 0.2032, 0.066, 0.0784], ["Ti", "4a", 0.2393, 0.5452, 0.2897], ["H", "4a", 0.0314, 0.1527, 0.6195], ["H", "4a", 0.1677, 0.2711, 0.5966], ["Si", "4a", 0.0035, 0.1812, 0.827], ["Si", "4a", 0.0848, 0.859, 0.3329], ["Si", "4a", 0.2298, 0.4632, 0.0468], ["O", "4a", 0.0072, 0.4419, 0.261], ["O", "4a", 0.0157, 0.4036, 0.058], ["O", "4a", 0.0494, 0.3388, 0.8108], ["O", "4a", 0.0727, 0.699, 0.3128], ["O", "4a", 0.1053, 0.6175, 0.7703], ["O", "4a", 0.1256, 0.183, 0.5695], ["O", "4a", 0.1292, 0.6649, 0.5708], ["O", "4a", 0.1963, 0.096, 0.8508], ["O", "4a", 0.2255, 0.4841, 0.4328], ["O", "4a", 0.245, 0.4245, 0.6368]], "relaxed_in": "r²SCAN", "starting_structure": "a measured one from the Crystallography Open Database"}, "ground_state": {"method": "r²SCAN", "program": "dft", "energy_above_hull_meV_per_atom": 0, "magnetic_order": "none"}, "run_times": {"this_property": ["r²SCAN relaxation in a fixed cell for the elastic constants, 7 runs (72 atoms, 24 k-points): from 27 s (4 steps) to 4.6 min (7 steps) on 16 vCPUs, summing to 18 min."]}}